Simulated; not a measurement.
{"formula": "Rb2Al2V2O9", "space_group": "P-1", "property": "effective masses", "method": {"name": "r²SCAN without spin–orbit coupling or phonons, as the bare bands' conductivity masses, averaged over each edge's carriers at 300 K", "program": "The DFT code and BoltzTraP2 26.3.1"}, "notes": ["A carrier's mass is the harmonic mean over directions.", "The distance to the next band is the least at one k-point, among the states within 0.1 eV of the edge.", "Values are capped at 50 mₑ. A heavier mass is only rough, and the interpolation's noise can make it far too light.", "Coordinates of k are in the reciprocal axes of the conventional cell.", "The remaining notes are on the crystal's structure and ground state.", "In a chromate or an alkali metal's vanadate, the gap in r²SCAN can be too wide, as four were by 15 to 23% in our tests."], "caution": "Some of these results are doubtful; see the notes after them.", "values": {"electron_mass_mₑ": 7.6, "electron_masses_by_direction_mₑ": {"at 2° from a": 2.8, "at 20° from the normal to the ab plane": 36, "at 18° from [01−1]": "over 50"}, "electron_density_of_states_mass_mₑ": 11, "effective_density_of_conduction_states_at_300_K_per_cm3": 9e+20, "conduction_bottom_at": "zone-boundary point k = (0.5, 0, 0)", "distance_to_the_next_conduction_band_eV": 0.1, "hole_mass_mₑ": 10, "hole_masses_by_direction_mₑ": {"at 7° from b": 6.1, "at 4° from the normal to the ab plane": 12, "at 13° from a": 19}, "hole_density_of_states_mass_mₑ": 12, "effective_density_of_valence_states_at_300_K_per_cm3": 1e+21, "valence_top_at": "zone-boundary point k = (−0.5, 0.5, 0.5)", "distance_to_the_next_valence_band_eV": 0.01}, "structure": {"cell": {"a": 5.128, "b": 7.441, "c": 7.534, "alpha": 97.57, "beta": 107.45, "gamma": 108.87}, "sites": [["Rb", "2i", 0.2006, 0.814, 0.6641], ["Al", "2i", 0.1688, 0.2279, 0.9759], ["V", "2i", 0.3666, 0.6623, 0.2354], ["O", "1a", 0, 0, 0], ["O", "2i", 0.0496, 0.7089, 0.2173], ["O", "2i", 0.2816, 0.4102, 0.1895], ["O", "2i", 0.3942, 0.2253, 0.5476], ["O", "2i", 0.5068, 0.7588, 0.0701]], "relaxed_in": "r²SCAN", "starting_structure": "a calculated one from the Open Quantum Materials Database"}, "ground_state": {"method": "r²SCAN", "program": "dft", "energy_above_hull_meV_per_atom": 31, "magnetic_order": "none"}, "notes_on_the_results": {"notes": ["Electrons, whose edge lies at the zone-boundary point k = (0.5, 0, 0): 2.79 mₑ at 2° from a, 36.2 at 20° from the normal to the ab plane and 120 at 18° from [01−1], with a harmonic mean of 7.61. Their density-of-states mass, with all bands and valleys, is 10.9 mₑ. At the edge's own wavevector, the next band lies 0.24 eV higher. Among the states within 0.1 eV of the edge, that vertical distance falls to about 0.10 eV."], "on_the_method": {"known_error": "We have no test on bands as narrow as its electrons' and holes', whose masses depend strongly on the functional, and whose real carriers often hop as small polarons."}}, "run_times": {"this_property": ["r²SCAN single point with band energies, 4 runs (15 atoms, 45 k-points): from 9 s (bands at 122 k-points) to 19 s (bands at 320 k-points) on 16 vCPUs (Intel Xeon), summing to 62 s.", "BoltzTraP2, band interpolation and Boltzmann transport (15 atoms, 8 bands, 389 irreducible k-points): 6 s on 4 vCPUs (AMD EPYC).", "Together these used 17 vCPU-minutes."]}}